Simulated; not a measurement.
{"formula": "Fr2PaBr6", "space_group": "Fm-3m", "property": "magnetic ground state among collinear orders", "method": {"name": "r²SCAN+rVV10", "program": "dft", "known_error": "On compounds of Ce, Yb and the actinides in our tests, it told rightly whether a magnet has a net moment or is an antiferromagnet in 29 of 41, and gave moments to 30 of 43 that have no magnetic order."}, "notes": ["The moments are spins alone, and a site's is that within a sphere whose radius is about 0.4 of its atom's shortest bond.", "The values with spin–orbit coupling rest on a further run, with no atom moved and the spins started along c. All the others leave it out.", "Nearly all the compounds of Fr from which the hull is built are copies of like elements' compounds, so a missing competing phase is likelier than usual.", "Few compounds of Pa have been made, so a missing competing phase is likelier than usual.", "A partly filled 5f shell has several states in r²SCAN, and a calculation can end in one that is up to 0.1 eV per atom above the lowest, with another gap and another ranking of the magnetic orders.", "The moments on protactinium are the spins alone, without the orbital moment, which opposes the spin and is usually as large or larger. The real moments on protactinium, and their order, may be quite different, or they may vanish.", "r²SCAN puts the filled 5f levels of protactinium too high and the empty ones too low, so the real gap may be much wider than r²SCAN's, as it was by 1.5 to 2 eV in our tests of three dioxides.", "With spin–orbit coupling a gap in r²SCAN+rVV10 is usually too narrow, so it needn't be nearer the real one than the gap without."], "caution": "Some of these results are doubtful; see the notes after them.", "values": {"magnetic_order": "ferromagnetic", "kind_of_order_is_decided_in_this_method": false, "net_moment_μB_per_formula_unit": 1.0, "magnetisation_T": 0.034, "site_moments_μB": {"Pa": 0.96}, "with_spin_orbit": {"sizes_of_spin_moments_μB": {"Pa": 0.89}, "net_spin_moment_μB_per_formula_unit": 0.94}, "without_it_on_the_same_k_points": {"sizes_of_spin_moments_μB": {"Pa": 0.96}, "net_spin_moment_μB_per_formula_unit": 1.0}, "list_of_orders": [{"order": "spins opposed in 2/3 of the Pa–Pa pairs at 7.87 Å", "energy_meV_per_magnetic_atom": -0.2}, {"order": "spins opposed in half of the Pa–Pa pairs at 7.87 Å", "energy_meV_per_magnetic_atom": -0.2}, {"order": "parallel spins", "energy_meV_per_magnetic_atom": 0}, {"order": "no moments", "energy_meV_per_magnetic_atom": 603}]}, "structure": {"cell": {"a": 11.131}, "sites": [["Fr", "8c", 0.25, 0.25, 0.25], ["Pa", "4a", 0, 0, 0], ["Br", "24e", 0.2513, 0, 0]], "relaxed_in": "r²SCAN+rVV10", "starting_structure": "a guess, made by putting other elements into another crystal's structure, with its cell estimated from like compounds, by learned potentials and a fit to DFT's volumes"}, "ground_state": {"method": "r²SCAN+rVV10", "program": "dft", "energy_above_hull_meV_per_atom": 0}, "notes_on_the_results": {"notes": ["By their coarse meshes of k-points, the list's energies can be several meV off.", "The magnetic order is undecided, since the lowest states are too close to rank with confidence. One of them has opposed spins and no net moment, and the values are for another. The spins lie 7.9 Å or more apart and hardly couple, so they would be paramagnetic at all but the lowest temperatures.", "No state is clearly lower than this one, of those found from four collinear starts. The list's distances and energies, per Pa, are from rougher runs with fewer k-points, on the structure relaxed from parallel spins. With the full k-points, and relaxed only where that promised a gain, the best other state lies 0.2 meV per Pa lower. That is so slight that parallel spins are shown by convention. The gap depends on the order: in r²SCAN+rVV10 and on the same k-points, another state, with opposed spins and no net moment, has a gap that is 0.05 eV wider. In the list, the state at +603 is a metal."]}}